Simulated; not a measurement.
{"formula": "BiAl2S4", "space_group": "P4/nnc", "property": "phonon spectrum", "method": {"name": "harmonic phonons by finite displacements in r²SCAN", "program": "The DFT code for the forces and phonopy 4.13 for the interpolation, with our own scripts for the force constants and sums", "known_error": "In our tests of r²SCAN on insulators without moments, the highest optical frequency at Γ, without any longitudinal shift, was typically 1.3% from the measured one (91 crystals) and the entropy at 298 K 1.2% (62), with nine in ten within about 6 and 4%, but one soft polar mode was 30% too low."}, "notes": ["The force constants are from frozen waves at 6 distinct wavevectors, on a superlattice that is at least 15 Å across.", "The LO–TO splitting is from Born charges and ε∞ found by perturbation theory with r²SCAN.", "The sums over the modes are given whether or not the crystal survives to each temperature, and leave out anharmonicity and thermal expansion.", "An instability between the calculated wavevectors could be missed, as could a weak one to a uniform strain.", "The Debye temperature is that of a Debye spectrum with the same mean frequency, and can lie far from the usual one, which rests on the sound waves.", "The dispersion's lines are in the reciprocal axes of the conventional cell, and run from Γ up to the wave that doubles the primitive cell. A point with * is interpolated, which is least sure for the lowest branches, and can make a real mode imaginary. At ζ = 0 the longitudinal modes have their shift for that direction.", "The vibrations are calculated without spin–orbit coupling, which can shift them with such heavy atoms.", "The remaining notes are on the crystal's structure and ground state.", "Without spin–orbit coupling, the gap in r²SCAN of a compound of Pb, Bi or Po can be far wider than the real one, as it is in PbTe and Bi₂Te₃.", "With spin–orbit coupling a gap in r²SCAN is usually too narrow, so it needn't be nearer the real one than the gap without."], "structure": {"origin_choice": 2, "cell": {"a": 7.621, "c": 11.944}, "sites": [["Bi", "4e", 0.25, 0.25, 0.1188], ["Al", "4c", 0.25, 0.75, 0.75], ["Al", "4d", 0.25, 0.75, 0], ["S", "16k", 0.0895, 0.5944, 0.6251]], "relaxed_in": "r²SCAN", "starting_structure": "a calculated one from the Materials Project"}, "values": {"has_imaginary_modes": false, "highest_frequency_cm-1": 528, "optical_frequencies_at_gamma_cm-1": [38, 38, 48, 55, 55, 62, 62, 72, 72, 74, 81, 81, 102, 105, 105, 108, 108, 119, 119, 126, 126, 130, 130, 151, 151, 160, 165, 165, 175, 176, 189, 191, 192, 198, 200, 200, 200, 200, 200, 202, 210, 213, 216, 216, 217, 217, 220, 294, 298, 307, 319, 352, 355, 355, 358, 368, 368, 369, 371, 374, 374, 374, 374, 375, 375, 416, 422, 432, 432, 440, 440, 441, 441, 459, 459, 474, 476, 504, 512, 513, 528], "frequencies_at_zone_boundary_cm-1": {"Z": [27, 27, 27, 27, 45, 45, 59, 59, 59, 59, 74, 74, 74, 74, 106, 106, 106, 106, 114, 114, 123, 123, 124, 124, 139, 139, 139, 139, 148, 148, 148, 148, 181, 181, 189, 189, 199, 199, 207, 207, 207, 207, 209, 209, 212, 212, 212, 212, 251, 251, 266, 266, 336, 336, 336, 336, 366, 366, 366, 366, 371, 371, 371, 371, 374, 374, 374, 374, 433, 433, 433, 433, 439, 439, 453, 453, 453, 453, 493, 493, 504, 504, 523, 523], "X": [31, 31, 43, 43, 57, 57, 59, 59, 60, 60, 79, 79, 80, 80, 84, 84, 114, 114, 116, 116, 120, 120, 128, 128, 139, 139, 140, 140, 160, 160, 167, 167, 172, 172, 181, 181, 189, 189, 202, 202, 208, 208, 210, 210, 216, 216, 231, 231, 242, 242, 295, 295, 312, 312, 351, 351, 354, 354, 366, 366, 371, 371, 372, 372, 376, 376, 376, 376, 419, 419, 442, 442, 446, 446, 461, 461, 469, 469, 477, 477, 494, 494, 513, 513], "R": [31, 31, 43, 43, 58, 58, 60, 60, 62, 62, 77, 77, 84, 84, 106, 106, 112, 112, 116, 116, 120, 120, 127, 127, 139, 139, 145, 145, 146, 146, 148, 148, 165, 165, 177, 177, 187, 187, 204, 204, 210, 210, 214, 214, 230, 230, 241, 241, 257, 257, 257, 257, 335, 335, 335, 335, 361, 361, 364, 364, 373, 373, 374, 374, 374, 374, 375, 375, 432, 432, 438, 438, 448, 448, 448, 448, 464, 464, 485, 485, 499, 499, 509, 509], "M": [47, 47, 51, 51, 56, 56, 65, 65, 67, 67, 75, 75, 80, 80, 90, 90, 114, 114, 124, 124, 125, 125, 135, 135, 137, 137, 143, 143, 148, 148, 163, 163, 163, 163, 176, 176, 185, 185, 198, 198, 200, 200, 226, 226, 229, 229, 239, 239, 244, 244, 293, 293, 312, 312, 351, 351, 353, 353, 364, 364, 369, 369, 375, 375, 376, 376, 376, 376, 418, 418, 452, 452, 463, 463, 463, 463, 469, 469, 469, 469, 492, 492, 500, 500], "A": [47, 47, 55, 55, 56, 56, 64, 64, 68, 68, 76, 76, 89, 89, 111, 111, 112, 112, 116, 116, 119, 119, 126, 126, 142, 142, 144, 144, 150, 150, 152, 152, 163, 163, 170, 170, 178, 178, 182, 182, 227, 227, 231, 231, 237, 237, 245, 245, 256, 256, 256, 256, 334, 334, 334, 334, 361, 361, 362, 362, 371, 371, 372, 372, 376, 376, 376, 376, 436, 436, 437, 437, 454, 454, 455, 455, 471, 471, 490, 490, 492, 492, 492, 492]}, "dispersion_cm-1": {"(ζ, 0, 0)": {"ζ = 0": [0, 0, 0, 38, 38, 48, 55, 55, 62, 62, 72, 74, 76, 81, 81, 102, 105, 105, 108, 119, 119, 122, 126, 130, 130, 138, 151, 154, 159, 165, 165, 175, 176, 189, 191, 192, 198, 200, 200, 200, 200, 202, 210, 213, 213, 216, 217, 217, 220, 226, 294, 298, 307, 319, 352, 355, 355, 358, 368, 368, 369, 371, 373, 373, 374, 374, 375, 375, 416, 422, 432, 436, 440, 440, 441, 459, 459, 474, 476, 486, 504, 512, 513, 528], "ζ = 1/4*": [17, 24, 38, 39, 47, 51, 56, 58, 62, 63, 73, 77, 78, 80, 82, 93, 109, 111, 113, 117, 118, 122, 128, 129, 136, 138, 150, 154, 159, 159, 164, 167, 174, 181, 183, 184, 190, 195, 201, 203, 205, 207, 209, 210, 215, 216, 225, 230, 231, 231, 294, 297, 308, 317, 351, 353, 354, 356, 367, 369, 369, 369, 373, 373, 375, 375, 375, 376, 417, 421, 439, 441, 442, 445, 446, 460, 463, 472, 474, 489, 494, 504, 511, 521], "ζ = 1/2": [31, 31, 43, 43, 57, 57, 59, 59, 60, 60, 79, 79, 80, 80, 84, 84, 114, 114, 116, 116, 120, 120, 128, 128, 139, 139, 140, 140, 160, 160, 167, 167, 172, 172, 181, 181, 189, 189, 202, 202, 208, 208, 210, 210, 216, 216, 231, 231, 242, 242, 295, 295, 312, 312, 351, 351, 354, 354, 366, 366, 371, 371, 372, 372, 376, 376, 376, 376, 419, 419, 442, 442, 446, 446, 461, 461, 469, 469, 477, 477, 494, 494, 513, 513]}, "(ζ, ζ, 0)": {"ζ = 0": [0, 0, 0, 38, 38, 48, 55, 55, 62, 62, 72, 74, 76, 81, 81, 102, 105, 105, 108, 119, 119, 122, 126, 130, 130, 138, 151, 154, 159, 165, 165, 175, 176, 189, 191, 192, 198, 200, 200, 200, 200, 202, 210, 213, 213, 216, 217, 217, 220, 226, 294, 298, 307, 319, 352, 355, 355, 358, 368, 368, 369, 371, 373, 373, 374, 374, 375, 375, 416, 422, 432, 436, 440, 440, 441, 459, 459, 474, 476, 486, 504, 512, 513, 528], "ζ = 1/4*": [32, 35, 46, 47, 50, 52, 57, 62, 62, 64, 73, 75, 77, 82, 86, 90, 116, 116, 116, 118, 119, 124, 129, 131, 138, 139, 147, 151, 157, 162, 162, 169, 169, 170, 172, 181, 184, 192, 198, 199, 203, 203, 217, 221, 222, 225, 230, 232, 233, 235, 295, 295, 309, 315, 351, 352, 353, 354, 365, 367, 368, 371, 372, 374, 375, 376, 376, 376, 417, 420, 442, 450, 450, 451, 451, 457, 467, 472, 473, 487, 488, 498, 507, 515], "ζ = 1/2": [47, 47, 51, 51, 56, 56, 65, 65, 67, 67, 75, 75, 80, 80, 90, 90, 114, 114, 124, 124, 125, 125, 135, 135, 137, 137, 143, 143, 148, 148, 163, 163, 163, 163, 176, 176, 185, 185, 198, 198, 200, 200, 226, 226, 229, 229, 239, 239, 244, 244, 293, 293, 312, 312, 351, 351, 353, 353, 364, 364, 369, 369, 375, 375, 376, 376, 376, 376, 418, 418, 452, 452, 463, 463, 463, 463, 469, 469, 469, 469, 492, 492, 500, 500]}, "(0, 0, ζ)": {"ζ = 0": [0, 0, 0, 38, 38, 48, 55, 55, 62, 62, 72, 72, 75, 81, 81, 102, 105, 105, 108, 108, 119, 119, 126, 126, 130, 130, 151, 151, 159, 165, 165, 175, 176, 189, 191, 192, 198, 200, 200, 200, 200, 200, 202, 210, 213, 216, 216, 217, 217, 220, 294, 298, 307, 319, 352, 355, 355, 358, 368, 368, 369, 371, 373, 373, 374, 374, 375, 375, 422, 432, 432, 440, 440, 441, 441, 459, 459, 474, 476, 486, 504, 512, 513, 528], "ζ = 1/4*": [15, 15, 32, 35, 35, 48, 56, 56, 61, 61, 72, 72, 79, 79, 85, 102, 102, 108, 111, 111, 119, 120, 127, 127, 136, 136, 146, 150, 150, 156, 158, 158, 177, 185, 187, 194, 195, 201, 202, 202, 205, 205, 205, 211, 213, 213, 216, 216, 226, 239, 276, 287, 321, 326, 346, 348, 361, 362, 368, 369, 369, 369, 373, 373, 374, 374, 375, 375, 426, 432, 432, 436, 436, 447, 447, 457, 458, 458, 488, 491, 499, 511, 517, 527], "ζ = 1/2": [27, 27, 27, 27, 45, 45, 59, 59, 59, 59, 74, 74, 74, 74, 106, 106, 106, 106, 114, 114, 123, 123, 124, 124, 139, 139, 139, 139, 148, 148, 148, 148, 181, 181, 189, 189, 199, 199, 207, 207, 207, 207, 209, 209, 212, 212, 212, 212, 251, 251, 266, 266, 336, 336, 336, 336, 366, 366, 366, 366, 371, 371, 371, 371, 374, 374, 374, 374, 433, 433, 433, 433, 439, 439, 453, 453, 453, 453, 493, 493, 504, 504, 523, 523]}}, "density_of_states": {"bin_width_cm-1": 40, "percent_of_modes": [2, 13, 9, 13, 10, 11, 3, 2, 5, 13, 3, 9, 6, 0]}, "mean_frequency_cm-1": 246, "mean_frequency_by_element_cm-1": {"Bi": 75, "Al": 327, "S": 248}, "debye_temperature_of_the_mean_frequency_K": 472, "widest_gap_cm-1": 40, "branch_groups": [{"branches": 52, "range_cm-1": [0, 298], "kinetic_energy_percent": {"S": 60, "Bi": 23, "Al": 17}}, {"branches": 16, "range_cm-1": [307, 376], "kinetic_energy_percent": {"S": 71, "Al": 29}}, {"branches": 16, "range_cm-1": [416, 528], "kinetic_energy_percent": {"Al": 65, "S": 35}}], "zero_point_energy_meV_per_atom": 45.7, "vibrational_free_energy_meV_per_atom": {"50 K": 45, "100 K": 42, "200 K": 26, "298 K": 2, "600 K": -114, "1000 K": -326}, "vibrational_entropy_J_per_K_mol_atoms": {"50 K": 3.5, "100 K": 9.4, "200 K": 20.1, "298 K": 28.2, "600 K": 44.3, "1000 K": 56.7}, "isochoric_heat_capacity_J_per_K_mol_atoms": {"50 K": 5.8, "100 K": 11.8, "200 K": 18.7, "298 K": 21.6, "600 K": 24.0, "1000 K": 24.6}, "isochoric_specific_heat_at_298_K_J_per_g_K": 0.387, "mean_on_site_force_constant_N_per_m": {"Bi": 94, "Al": 207, "S": 144}, "rms_displacement_along_one_axis_at_298_K_Å": {"Bi": 0.11, "Al": 0.106, "S": 0.109}, "rms_displacement_along_one_axis_at_0_K_Å": {"Bi": 0.037, "Al": 0.054, "S": 0.054}, "rms_displacement_by_axis_at_298_K_Å": {"Bi": {"c": 0.103, "perpendicular to c": 0.114}, "Al": {"c": 0.084, "perpendicular to c": 0.116}, "S": {"c": 0.099, "perpendicular to c": 0.113}}}, "ground_state": {"method": "r²SCAN", "program": "dft", "energy_above_hull_meV_per_atom": 0, "magnetic_order": "none"}, "notes_on_the_results": {"notes": ["The optical frequencies at Γ are without the shift of the longitudinal modes, which takes none above the highest.", "The zone's boundary is listed only where a wave doubles the cell. The softest mode there has 66% of its kinetic energy on Bi and 24% on S, and moves the atoms mostly perpendicular to c. Bi moves furthest."]}, "run_times": {"this_property": ["r²SCAN single point (28 atoms, 32 k-points): 26 s on 4 vCPUs (AMD EPYC).", "r²SCAN single point, 52 runs: from 14 s (28 atoms, 32 k-points) to 65 s (56 atoms, 16 k-points) on 16 vCPUs (AMD EPYC), summing to 36 min.", "r²SCAN DFPT permittivity and Born charges with their ground state (28 atoms, 18 k-points, further k-points of its own for the field's response): 33 s on 16 vCPUs (AMD EPYC).", "phonopy, phonon spectrum and thermal properties from given force constants (28 atoms): 3 s on 4 vCPUs (AMD EPYC).", "phonopy, phonon density of states from given force constants (28 atoms): 1 s on 4 vCPUs (AMD EPYC).", "phonopy, phonon dispersion from given force constants (28 atoms): 2 s on 4 vCPUs (AMD EPYC).", "Together these used 9.8 vCPU-hours."]}}